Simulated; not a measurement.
{"formula": "Mg3NiAl3Ge2", "space_group": "P-62m", "property": "relaxed structure and formation energy", "method": {"name": "r²SCAN", "program": "dft", "known_error": "On alloys and other crystals with few anions or none in our tests, it missed measured formation enthalpies by 0.05 eV per atom and volumes by 1.5% on average. Its competing phases and elements may have used any of our builds. Put on one zero, their energies agreed within 0.13 meV per atom in nine of ten, but about one magnetic run in fifty ended in another state."}, "notes": ["A learned potential took the relaxation's first steps, and DFT finished it. No distortion of lower symmetry was looked for, except any that an order of spins or orbitals brings, so the crystal may be unstable against one.", "The hull is built from a list of measured and predicted phases of these elements, in the same method. Most of those were relaxed by a learned potential and then loosely by DFT, which in a few left the potential's cell as it was.", "In our tests the cohesive energies of 22 transition metals missed by 0.4 eV per atom on average, and a compound carries its elements' errors in proportion.", "The states at the Fermi level are averaged over about 0.1 eV.", "Our list of phases has no other structure of this formula, so none was compared."], "structure": {"cell": {"a": 6.709, "c": 3.88}, "sites": [["Mg", "3f", 0.3938, 0, 0], ["Ni", "1a", 0, 0, 0], ["Al", "3g", 0.7641, 0, 0.5], ["Ge", "2d", "1/3", "2/3", 0.5]], "relaxed_in": "r²SCAN", "before_relaxation": {"source": "a calculated one from the Alexandria database", "space_group": "P-62m", "cell": {"a": 6.783, "c": 3.9}, "sites": [["Mg", "3f", 0.3923, 0, 0], ["Ni", "1a", 0, 0, 0], ["Al", "3g", 0.7644, 0, 0.5], ["Ge", "2d", "1/3", "2/3", 0.5]]}}, "values": {"formation_energy_eV_per_atom": -0.294, "energy_above_hull_meV_per_atom": 67, "cohesive_energy_eV_per_atom": 3.44, "band_gap_eV": 0.0, "states_at_fermi_level_per_eV_per_atom": 0.17, "unenhanced_sommerfeld_coefficient_mJ_per_K2_per_mol_of_atoms": 0.4, "density_g_per_cm3": 3.93, "volume_Å3_per_atom": 16.81, "magnetic_order": "none", "dimensions_of_bonding": 3, "is_polar": false, "nearest_neighbours_Å": {"Ni–Al": 2.5, "Al–Ge": 2.62, "Mg–Ni": 2.64}, "neighbours": {"Mg": "1 Ni at 2.64 Å, 4 Ge at 2.83 Å and 6 Al (4 at 3.01 and 2 at 3.15 Å)", "Ni": "6 Al at 2.50 Å and 3 Mg at 2.64 Å", "Al": "2 Ni at 2.50 Å, 2 Ge at 2.62 Å, 2 Al at 2.74 Å and 6 Mg (4 at 3.01 and 2 at 3.15 Å)", "Ge": "3 Al at 2.62 Å and 6 Mg at 2.83 Å"}, "shortest_distances_of_other_pairs_Å": {"Mg–Mg": 3.57, "Ge–Ge": 3.87, "Ni–Ni": 3.88}, "lowest_mixture_of_other_formulas": [{"formula": "Mg2Ge", "space_group": "Fm-3m", "share_of_atoms": 0.444, "formation_energy_eV_per_atom": -0.351, "structure_is_from": "the Materials Project"}, {"formula": "NiAl3", "space_group": "Pnma", "share_of_atoms": 0.247, "formation_energy_eV_per_atom": -0.412, "structure_is_from": "the Materials Project"}, {"formula": "MgAl2Ge2", "space_group": "P-3m1", "share_of_atoms": 0.185, "formation_energy_eV_per_atom": -0.13, "structure_is_from": "the Materials Project"}, {"formula": "Ni2Al3", "space_group": "P-3m1", "share_of_atoms": 0.123, "formation_energy_eV_per_atom": -0.64, "structure_is_from": "the Materials Project"}], "energy_above_that_mixture_meV_per_atom": 67}, "notes_on_the_results": {"notes": ["The formation energy is relative to hcp Mg, ferromagnetic fcc Ni, fcc Al and diamond Ge.", "No moments survive from a start with parallel spins."]}, "run_times": {"relaxation_and_ground_state": ["The learned potential PET-OMat, first guess at the structure, which DFT may not use (9 atoms): 9 s on 4 vCPUs (Intel Xeon).", "r²SCAN single point, 4 runs (9 atoms): from 10 s (243 k-points, light settings) to 17 s (832 k-points) on 4 vCPUs (AMD EPYC), summing to 55 s.", "r²SCAN relaxation (9 atoms, 360 k-points, 4 steps): 20 s on 4 vCPUs (AMD EPYC).", "r²SCAN relaxation (9 atoms, 832 k-points, 4 steps): 12 s on 16 vCPUs (AMD EPYC).", "r²SCAN single point with band energies (9 atoms, 360 k-points, bands at 144 k-points): 9 s on 16 vCPUs (AMD EPYC).", "Together these used 11 vCPU-minutes."]}}